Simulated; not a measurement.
{"material": "an amorphous solid of 30.0% Li₂O, 70.0% GeO₂ by moles", "nominal_atomic_percent": {"Ge": 23.33, "Li": 20.0, "O": 56.67}, "how_its_cells_were_made": "The learned potential PET-MAD-S 1.6 cooled 6 melts of about 100 atoms (starting temperature 3300 to 3600 K) at 90 to 98 K/ps, with its pressure corrected to DFT's, to 45% of their starting temperature, and then to 300 K in a few ps. VASP, in r²SCAN+rVV10 without spin, then relaxed each glass's atoms and volume at 0 K. Springs kept the hot anions from pairing. So fast a quench leaves more disorder than a real glass has, and the composition may really crystallise or unmix.", "cell": "Number 4 of 6. One cell's values scatter about the glass's.", "atoms_in_the_cell": {"Ge": 23, "Li": 20, "O": 56}, "structure": {"method": "A learned potential's quench, last relaxed in r²SCAN+rVV10 by our DFT code.", "cubic_cell_side_angstrom": 10.563, "positions_angstrom": {"Ge": [[1.56, 1.66, 4.98], [3.95, 4.83, 8.21], [2.14, 7.8, 9.93], [0.07, 6.3, 4.35], [6.38, 1.04, 5.73], [5.61, 7.61, 1.74], [9.83, 8.44, 0.38], [0.67, 0.09, 7.38], [1.24, 6.47, 7.22], [2.67, 0.15, 2.58], [5.25, 5.61, 5.32], [2.46, 4.61, 0.28], [2.99, 6.05, 2.88], [9.99, 3.71, 3.43], [10.0, 10.06, 2.83], [7.63, 4.38, 8.73], [8.65, 0.78, 0.02], [6.68, 3.5, 3.57], [5.24, 2.1, 8.69], [8.78, 1.85, 7.61], [0.59, 2.1, 0.79], [6.03, 7.12, 7.72], [5.64, 0.35, 0.83]], "Li": [[9.0, 1.36, 4.57], [8.84, 6.03, 6.55], [1.99, 8.97, 4.63], [3.98, 2.79, 6.28], [2.31, 10.39, 10.14], [0.08, 6.04, 1.51], [7.12, 8.13, 10.19], [4.74, 0.48, 3.82], [4.81, 9.39, 9.08], [8.21, 9.61, 8.28], [1.99, 2.3, 8.3], [4.01, 2.82, 2.47], [5.03, 8.63, 4.48], [10.07, 5.51, 9.43], [9.58, 8.95, 5.64], [7.89, 6.54, 3.74], [7.36, 9.23, 3.94], [8.19, 5.74, 0.83], [5.62, 4.78, 0.6], [0.7, 3.88, 6.61]], "O": [[9.87, 9.62, 7.4], [1.13, 9.89, 3.13], [2.85, 4.49, 2.01], [5.92, 9.18, 0.84], [5.01, 0.73, 9.76], [8.3, 3.51, 7.36], [8.34, 2.95, 3.61], [5.36, 1.33, 7.12], [5.8, 2.32, 4.61], [6.5, 8.61, 8.4], [4.55, 6.52, 8.38], [6.32, 7.76, 3.31], [10.01, 1.79, 10.03], [6.69, 5.04, 4.51], [5.72, 3.72, 2.19], [10.47, 1.8, 7.27], [10.33, 5.66, 7.57], [9.47, 5.45, 2.94], [1.6, 6.17, 0.03], [5.68, 7.2, 5.96], [9.78, 0.75, 1.59], [1.74, 7.81, 8.22], [0.07, 2.07, 4.12], [8.06, 1.14, 6.15], [1.58, 3.24, 10.25], [3.77, 5.71, 4.4], [3.48, 8.79, 10.19], [3.98, 4.79, 10.06], [1.97, 0.98, 1.11], [1.31, 7.08, 5.56], [9.49, 8.54, 2.1], [3.59, 9.49, 3.47], [6.16, 3.51, 9.22], [7.86, 1.05, 8.88], [9.45, 6.84, 0.0], [9.24, 7.15, 5.0], [8.6, 4.46, 10.1], [1.91, 0.41, 8.49], [7.2, 1.13, 0.99], [8.99, 10.13, 4.2], [7.33, 5.91, 7.84], [3.77, 2.97, 8.31], [6.02, 10.17, 4.9], [0.17, 3.46, 1.83], [4.48, 0.92, 1.96], [0.92, 8.9, 0.07], [2.82, 1.55, 3.72], [6.48, 6.56, 0.67], [3.92, 7.06, 1.82], [1.34, 0.02, 5.7], [8.68, 9.57, 10.21], [0.24, 4.57, 4.83], [1.32, 6.62, 3.01], [4.9, 4.5, 6.63], [2.3, 5.08, 7.64], [2.16, 2.72, 6.16]]}}, "density": {"method": "The volume that VASP's r²SCAN+rVV10 gave after the learned potential's quench.", "known_error": "It was 4% from the measured density (root mean square) in 45 oxide glasses and dense films.", "g_per_cm3": 3.81}, "thermal_conductivity": {"method": "Calculated by the harmonic theory of Allen and Feldman, in r²SCAN+rVV10 without spin, by our plane-wave PAW DFT code. That relaxed the cell's atoms again at its volume, to 0.003 eV/Å, and found its force constants by perturbation theory, at 500 eV and Γ. They were interpolated to 4×4×4 wavevectors, with the long-ranged forces of the Born charges. A mode's diffusivity sums its couplings to the others by the heat flux, and we gave that sum's delta function a Gaussian's standard deviation of 1.2 meV, which is four spacings of the lower half of the modes. The modes have Bose–Einstein statistics, and the structure is frozen at every temperature. Anharmonicity, the long free paths of sound waves, any electrons' heat and a film's interfaces are left out.", "known_error": "It usually reads low, and it failed its check on films. For about 55 bulk oxide glasses at room temperature, it gave a median 0.8 of the measured value, and 0.65 to 1.1 for eight in ten. About a quarter of those were measured as diffusivities, which we multiplied by our own heat capacities. For 19 oxide and nitride films the median was 0.8 too, but that range was 0.5 to 1.6, and it predicted the changes between one laboratory's films no better than assuming none. In–Zn and In–Ga–Zn oxides read 0.45 to 0.75, and no oxide of Hf or Zr could be checked. Other temperatures are nearly unchecked, and the cold values can be much lower still, as Si₃N₄'s was at 100 K.", "at_300_k_w_per_m_k": 0.814, "along_x_y_and_z_at_300_k_w_per_m_k": [0.84, 0.798, 0.803], "by_temperature_w_per_m_k": {"100 K": 0.415, "150 K": 0.578, "200 K": 0.687, "250 K": 0.761, "300 K": 0.814, "400 K": 0.88, "500 K": 0.917, "600 K": 0.94}}, "dielectric_response": {"method": "Perturbation theory in r²SCAN+rVV10 by our DFT code, on a shifted 2×2×2 mesh, with the ions' part from the harmonic modes at Γ. One soft mode can dominate that part in a cell.", "known_error": "These weren't themselves checked against measurements. In 356 oxide cells both constants were a median 2% above those of a method in VASP, whose static constant erred by about 25% against measured oxides. That one was 1.6 to 1.8 times too high for five of nine films with much La or Zr, and only 0.4 to 0.6 of the four highest measured constants, those of Nb₂O₅, SrTa₂O₆, LaLuO₃ and a bismuth borate.", "electronic_dielectric_constant": 2.96, "static_dielectric_constant": 8.41, "mean_born_charges_e": {"Ge": 3.3, "Li": 1.08, "O": -1.74}}, "run_times": ["r²SCAN+rVV10 relaxation, perturbation theory with a field and Allen–Feldman sums in our DFT code (99 atoms): 375 s on 16 vCPUs (AMD EPYC)."]}